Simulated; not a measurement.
{"series": "Gases splitting across Si–O in amorphous Si₂N₂O", "what_changes": "the gas", "about": "These values are gathered from the members' own records, and the series may have further members that aren't given here. A pair of members is compared in the methods that have both. The methods disagree on it if two put it in opposite orders, each by more than any stated margin, and it's otherwise too close to tell if one is within that margin. Signs are counted likewise. A percentage is null where the mean size is within the margin. Agreement between methods doesn't show that they're right.", "quantities": [{"quantity": "the lowest top over the free gas, in eV", "methods_and_checks": ["Plane-wave PAW DFT in VASP 6.6.1, at Γ, in periodic amorphous cells with no surface, which a learned potential quenched or annealed and DFT relaxed. The learned potential PET-MAD searched the bonds, and r²SCAN+rVV10 repeated a few. The other methods are single points at its structures. A molecule H–Y splits across a bond M–X, to give M–Y and X–H. It reacts, with no second one to help it, and energies have no zero-point term. A top is a path's highest saddle, and its barrier counts from the lowest minimum found before it, inside the film. A lowest value is among the few bonds that DFT repeated, and a typical one is a mean over about three near the potential's median. Energies over the free gas include the strain of making room in a cell of fixed volume, which a surface would spare, and which can outweigh the bonds' own energies in a dense film or for a large molecule. At a metal, Y usually ends among several cations, of which M is only one and needn't be the nearest, so a film's different bonds can give much the same products. In a silicate X may have no second Si, so that the reaction there cuts no bridge between two Si. These reactions missed our thin check against measurements: the lowest energies of reaction were about 1.1 eV (530%) too low, the measured ones lay between our lowest and typical ones, and one of three orders was wrong. In small molecules all four functionals put such tops about 0.2 eV (15%) under CCSD(T)'s, so their agreement doesn't bound the error. A typical value is also unsure by about 0.2 eV (11 to 27%), from the choice of bonds. In films with a metal, a harder search moved values by up to 0.4 eV (about half their size), and a large molecule's typical ones by far more."], "members": [{"member": "H₂", "note": "M and X stay bonded.", "r²SCAN+rVV10": 1.57, "r²SCAN": 1.7, "rev-vdW-DF2": 1.58, "PBE0-D3(BJ)": 1.52}, {"member": "NH₃", "note": "M and X stay bonded.", "r²SCAN+rVV10": 0.25, "r²SCAN": 0.57, "rev-vdW-DF2": 0.29, "PBE0-D3(BJ)": 0.24}, {"member": "H₂O", "note": "M and X stay bonded.", "r²SCAN+rVV10": -0.14, "r²SCAN": 0.12, "rev-vdW-DF2": -0.05, "PBE0-D3(BJ)": -0.04}, {"member": "CH₃OH", "note": "M and X stay bonded.", "r²SCAN+rVV10": -0.12, "r²SCAN": 0.39, "rev-vdW-DF2": 0.05, "PBE0-D3(BJ)": -0.08}, {"member": "HF", "note": "Of the 7 bonds studied, the molecule splits at another bond first at 2. M and X stay bonded.", "r²SCAN+rVV10": 0.01, "r²SCAN": 0.21, "rev-vdW-DF2": 0.09, "PBE0-D3(BJ)": 0.17}, {"member": "H₂S", "note": "M and X stay bonded.", "r²SCAN+rVV10": 0.64, "r²SCAN": 1.08, "rev-vdW-DF2": 0.61, "PBE0-D3(BJ)": 0.53}, {"member": "HCl", "note": "Of the 5 bonds studied, the molecule splits at another bond first at 1. By the potential, the molecule splits at another bond first at 4 of 24 random bonds, so it may have easier ways to react. M and X stay bonded.", "r²SCAN+rVV10": 0.33, "r²SCAN": 0.71, "rev-vdW-DF2": 0.39, "PBE0-D3(BJ)": 0.33}, {"member": "HBr", "note": "M and X stay bonded.", "r²SCAN+rVV10": 0.47, "r²SCAN": 0.91, "rev-vdW-DF2": 0.56, "PBE0-D3(BJ)": 0.36}], "agreement": {"margin": 0.1, "all methods": {"on_each_member's_sign": {"agree": 5, "disagree": 2, "too_close_to_tell": 1}, "on_each_pair's_order": {"agree": 21, "disagree": 1, "too_close_to_tell": 6}}, "r²SCAN against r²SCAN+rVV10": {"on_each_member's_sign": {"agree": 5, "disagree": 2, "too_close_to_tell": 1}, "on_each_pair's_order": {"agree": 24, "disagree": 1, "too_close_to_tell": 3}, "mean_difference": 0.335, "mean_absolute_difference_as_percent_of_the_mean_size": 75.9, "mean_absolute_difference_in_changes_between_members_as_percent_of_their_mean_size": 25.9}, "rev-vdW-DF2 against r²SCAN+rVV10": {"on_each_member's_sign": {"agree": 5, "disagree": 0, "too_close_to_tell": 3}, "on_each_pair's_order": {"agree": 24, "disagree": 0, "too_close_to_tell": 4}, "mean_difference": 0.0638, "mean_absolute_difference_as_percent_of_the_mean_size": 16.1, "mean_absolute_difference_in_changes_between_members_as_percent_of_their_mean_size": 11.4}, "PBE0-D3(BJ) against r²SCAN+rVV10": {"on_each_member's_sign": {"agree": 5, "disagree": 0, "too_close_to_tell": 3}, "on_each_pair's_order": {"agree": 24, "disagree": 0, "too_close_to_tell": 4}, "mean_difference": 0.0025, "mean_absolute_difference_as_percent_of_the_mean_size": 16.4, "mean_absolute_difference_in_changes_between_members_as_percent_of_their_mean_size": 18.7}}}, {"quantity": "the barrier at the bond with the lowest top, in eV", "methods_and_checks": ["Plane-wave PAW DFT in VASP 6.6.1, at Γ, in periodic amorphous cells with no surface, which a learned potential quenched or annealed and DFT relaxed. The learned potential PET-MAD searched the bonds, and r²SCAN+rVV10 repeated a few. The other methods are single points at its structures. A molecule H–Y splits across a bond M–X, to give M–Y and X–H. It reacts, with no second one to help it, and energies have no zero-point term. A top is a path's highest saddle, and its barrier counts from the lowest minimum found before it, inside the film. A lowest value is among the few bonds that DFT repeated, and a typical one is a mean over about three near the potential's median. Energies over the free gas include the strain of making room in a cell of fixed volume, which a surface would spare, and which can outweigh the bonds' own energies in a dense film or for a large molecule. At a metal, Y usually ends among several cations, of which M is only one and needn't be the nearest, so a film's different bonds can give much the same products. In a silicate X may have no second Si, so that the reaction there cuts no bridge between two Si. These reactions missed our thin check against measurements: the lowest energies of reaction were about 1.1 eV (530%) too low, the measured ones lay between our lowest and typical ones, and one of three orders was wrong. In small molecules all four functionals put such tops about 0.2 eV (15%) under CCSD(T)'s, so their agreement doesn't bound the error. A typical value is also unsure by about 0.2 eV (11 to 27%), from the choice of bonds. In films with a metal, a harder search moved values by up to 0.4 eV (about half their size), and a large molecule's typical ones by far more."], "members": [{"member": "H₂", "note": "M and X stay bonded.", "r²SCAN+rVV10": 1.69, "r²SCAN": 1.69, "rev-vdW-DF2": 1.69, "PBE0-D3(BJ)": 1.66}, {"member": "NH₃", "note": "M and X stay bonded.", "r²SCAN+rVV10": 1.28, "r²SCAN": 1.28, "rev-vdW-DF2": 1.26, "PBE0-D3(BJ)": 1.28}, {"member": "H₂O", "note": "M and X stay bonded.", "r²SCAN+rVV10": 0.55, "r²SCAN": 0.55, "rev-vdW-DF2": 0.55, "PBE0-D3(BJ)": 0.54}, {"member": "CH₃OH", "note": "M and X stay bonded.", "r²SCAN+rVV10": 0.58, "r²SCAN": 0.58, "rev-vdW-DF2": 0.56, "PBE0-D3(BJ)": 0.57}, {"member": "HF", "note": "Of the 7 bonds studied, the molecule splits at another bond first at 2. M and X stay bonded.", "r²SCAN+rVV10": 0.63, "r²SCAN": 0.62, "rev-vdW-DF2": 0.61, "PBE0-D3(BJ)": 0.64}, {"member": "H₂S", "note": "M and X stay bonded.", "r²SCAN+rVV10": 0.58, "r²SCAN": 0.58, "rev-vdW-DF2": 0.56, "PBE0-D3(BJ)": 0.6}, {"member": "HCl", "note": "Of the 5 bonds studied, the molecule splits at another bond first at 1. By the potential, the molecule splits at another bond first at 4 of 24 random bonds, so it may have easier ways to react. M and X stay bonded.", "r²SCAN+rVV10": 0.39, "r²SCAN": 0.39, "rev-vdW-DF2": 0.38, "PBE0-D3(BJ)": 0.4}, {"member": "HBr", "note": "M and X stay bonded.", "r²SCAN+rVV10": 0.23, "r²SCAN": 0.23, "rev-vdW-DF2": 0.26, "PBE0-D3(BJ)": 0.23}], "agreement": {"margin": 0.1, "all methods": {"on_each_member's_sign": {"agree": 8, "disagree": 0}, "on_each_pair's_order": {"agree": 22, "disagree": 0, "too_close_to_tell": 6}}, "r²SCAN against r²SCAN+rVV10": {"on_each_member's_sign": {"agree": 8, "disagree": 0}, "on_each_pair's_order": {"agree": 22, "disagree": 0, "too_close_to_tell": 6}, "mean_difference": -0.00125, "mean_absolute_difference_as_percent_of_the_mean_size": 0.2, "mean_absolute_difference_in_changes_between_members_as_percent_of_their_mean_size": 0.5}, "rev-vdW-DF2 against r²SCAN+rVV10": {"on_each_member's_sign": {"agree": 8, "disagree": 0}, "on_each_pair's_order": {"agree": 22, "disagree": 0, "too_close_to_tell": 6}, "mean_difference": -0.0075, "mean_absolute_difference_as_percent_of_the_mean_size": 2.0, "mean_absolute_difference_in_changes_between_members_as_percent_of_their_mean_size": 3.5}, "PBE0-D3(BJ) against r²SCAN+rVV10": {"on_each_member's_sign": {"agree": 8, "disagree": 0}, "on_each_pair's_order": {"agree": 22, "disagree": 0, "too_close_to_tell": 6}, "mean_difference": -0.00125, "mean_absolute_difference_as_percent_of_the_mean_size": 1.5, "mean_absolute_difference_in_changes_between_members_as_percent_of_their_mean_size": 3.4}}}, {"quantity": "the lowest energy of reaction, in eV", "methods_and_checks": ["Plane-wave PAW DFT in VASP 6.6.1, at Γ, in periodic amorphous cells with no surface, which a learned potential quenched or annealed and DFT relaxed. The learned potential PET-MAD searched the bonds, and r²SCAN+rVV10 repeated a few. The other methods are single points at its structures. A molecule H–Y splits across a bond M–X, to give M–Y and X–H. It reacts, with no second one to help it, and energies have no zero-point term. A top is a path's highest saddle, and its barrier counts from the lowest minimum found before it, inside the film. A lowest value is among the few bonds that DFT repeated, and a typical one is a mean over about three near the potential's median. Energies over the free gas include the strain of making room in a cell of fixed volume, which a surface would spare, and which can outweigh the bonds' own energies in a dense film or for a large molecule. At a metal, Y usually ends among several cations, of which M is only one and needn't be the nearest, so a film's different bonds can give much the same products. In a silicate X may have no second Si, so that the reaction there cuts no bridge between two Si. These reactions missed our thin check against measurements: the lowest energies of reaction were about 1.1 eV (530%) too low, the measured ones lay between our lowest and typical ones, and one of three orders was wrong. In small molecules all four functionals put such tops about 0.2 eV (15%) under CCSD(T)'s, so their agreement doesn't bound the error. A typical value is also unsure by about 0.2 eV (11 to 27%), from the choice of bonds. In films with a metal, a harder search moved values by up to 0.4 eV (about half their size), and a large molecule's typical ones by far more."], "members": [{"member": "H₂", "r²SCAN+rVV10": -0.08, "r²SCAN": 0.04, "rev-vdW-DF2": 0.0, "PBE0-D3(BJ)": -0.23}, {"member": "NH₃", "note": "M and X stay bonded.", "r²SCAN+rVV10": -0.35, "r²SCAN": -0.03, "rev-vdW-DF2": -0.24, "PBE0-D3(BJ)": -0.4}, {"member": "H₂O", "r²SCAN+rVV10": -0.92, "r²SCAN": -0.66, "rev-vdW-DF2": -0.7, "PBE0-D3(BJ)": -0.92}, {"member": "CH₃OH", "note": "M and X stay bonded.", "r²SCAN+rVV10": -0.69, "r²SCAN": -0.18, "rev-vdW-DF2": -0.48, "PBE0-D3(BJ)": -0.67}, {"member": "HF", "r²SCAN+rVV10": -1.38, "r²SCAN": -1.19, "rev-vdW-DF2": -1.1, "PBE0-D3(BJ)": -1.26}, {"member": "H₂S", "note": "M and X stay bonded.", "r²SCAN+rVV10": -0.05, "r²SCAN": 0.4, "rev-vdW-DF2": 0.01, "PBE0-D3(BJ)": -0.24}, {"member": "HCl", "note": "M and X stay bonded.", "r²SCAN+rVV10": -0.33, "r²SCAN": 0.04, "rev-vdW-DF2": -0.24, "PBE0-D3(BJ)": -0.4}, {"member": "HBr", "note": "M and X stay bonded.", "r²SCAN+rVV10": -0.16, "r²SCAN": 0.27, "rev-vdW-DF2": -0.09, "PBE0-D3(BJ)": -0.35}], "agreement": {"margin": 0.1, "all methods": {"on_each_member's_sign": {"agree": 3, "disagree": 2, "too_close_to_tell": 3}, "on_each_pair's_order": {"agree": 20, "disagree": 1, "too_close_to_tell": 7}}, "r²SCAN against r²SCAN+rVV10": {"on_each_member's_sign": {"agree": 3, "disagree": 1, "too_close_to_tell": 4}, "on_each_pair's_order": {"agree": 23, "disagree": 0, "too_close_to_tell": 5}, "mean_difference": 0.331, "mean_absolute_difference_as_percent_of_the_mean_size": 66.9, "mean_absolute_difference_in_changes_between_members_as_percent_of_their_mean_size": 30.4}, "rev-vdW-DF2 against r²SCAN+rVV10": {"on_each_member's_sign": {"agree": 5, "disagree": 0, "too_close_to_tell": 3}, "on_each_pair's_order": {"agree": 24, "disagree": 0, "too_close_to_tell": 4}, "mean_difference": 0.14, "mean_absolute_difference_as_percent_of_the_mean_size": 28.3, "mean_absolute_difference_in_changes_between_members_as_percent_of_their_mean_size": 17.9}, "PBE0-D3(BJ) against r²SCAN+rVV10": {"on_each_member's_sign": {"agree": 6, "disagree": 0, "too_close_to_tell": 2}, "on_each_pair's_order": {"agree": 23, "disagree": 0, "too_close_to_tell": 5}, "mean_difference": -0.0638, "mean_absolute_difference_as_percent_of_the_mean_size": 19.9, "mean_absolute_difference_in_changes_between_members_as_percent_of_their_mean_size": 24.4}}}, {"quantity": "a typical top over the free gas, in eV", "methods_and_checks": ["Plane-wave PAW DFT in VASP 6.6.1, at Γ, in periodic amorphous cells with no surface, which a learned potential quenched or annealed and DFT relaxed. The learned potential PET-MAD searched the bonds, and r²SCAN+rVV10 repeated a few. The other methods are single points at its structures. A molecule H–Y splits across a bond M–X, to give M–Y and X–H. It reacts, with no second one to help it, and energies have no zero-point term. A top is a path's highest saddle, and its barrier counts from the lowest minimum found before it, inside the film. A lowest value is among the few bonds that DFT repeated, and a typical one is a mean over about three near the potential's median. Energies over the free gas include the strain of making room in a cell of fixed volume, which a surface would spare, and which can outweigh the bonds' own energies in a dense film or for a large molecule. At a metal, Y usually ends among several cations, of which M is only one and needn't be the nearest, so a film's different bonds can give much the same products. In a silicate X may have no second Si, so that the reaction there cuts no bridge between two Si. These reactions missed our thin check against measurements: the lowest energies of reaction were about 1.1 eV (530%) too low, the measured ones lay between our lowest and typical ones, and one of three orders was wrong. In small molecules all four functionals put such tops about 0.2 eV (15%) under CCSD(T)'s, so their agreement doesn't bound the error. A typical value is also unsure by about 0.2 eV (11 to 27%), from the choice of bonds. In films with a metal, a harder search moved values by up to 0.4 eV (about half their size), and a large molecule's typical ones by far more."], "members": [{"member": "H₂", "note": "It's over 3 bonds. M and X stay bonded at 1 of them.", "r²SCAN+rVV10": 2.96, "r²SCAN": 3.08, "rev-vdW-DF2": 2.91, "PBE0-D3(BJ)": 2.83}, {"member": "NH₃", "note": "It's over 3 bonds. M and X stay bonded at 2 of them. A doubt at one of them: The path's stretches weren't all joined by saddles' own descents, so it may have a further hump.", "r²SCAN+rVV10": 2.9, "r²SCAN": 3.24, "rev-vdW-DF2": 2.85, "PBE0-D3(BJ)": 2.85}, {"member": "H₂O", "note": "It's over 3 bonds. M and X stay bonded at 3 of them.", "r²SCAN+rVV10": 2.22, "r²SCAN": 2.5, "rev-vdW-DF2": 2.22, "PBE0-D3(BJ)": 2.29}, {"member": "CH₃OH", "note": "It's over 3 bonds. M and X stay bonded at 3 of them. A doubt at one of them: The path's own end is only 0.18 eV under its top, so the way on to the products' lowest form may pass higher.", "r²SCAN+rVV10": 3.39, "r²SCAN": 3.91, "rev-vdW-DF2": 3.51, "PBE0-D3(BJ)": 3.28}, {"member": "HF", "note": "It's over 3 bonds. M and X stay bonded at 3 of them. A doubt at one of them: The path's stretches weren't all joined by saddles' own descents, so it may have a further hump.", "r²SCAN+rVV10": 1.51, "r²SCAN": 1.73, "rev-vdW-DF2": 1.53, "PBE0-D3(BJ)": 1.68}, {"member": "H₂S", "note": "It's over 3 bonds. M and X stay bonded at 2 of them. A doubt at one of them: The path's stretches weren't all joined by saddles' own descents, so it may have a further hump.", "r²SCAN+rVV10": 3.59, "r²SCAN": 4.02, "rev-vdW-DF2": 3.54, "PBE0-D3(BJ)": 3.26}, {"member": "HCl", "note": "It's over 2 bonds. The potential found a path of this reaction's own at only 10 of 24 random bonds. Of the 3 typical bonds studied, the molecule splits at another bond first at 1. M and X stay bonded at 1 of them.", "r²SCAN+rVV10": 3.08, "r²SCAN": 3.46, "rev-vdW-DF2": 2.95, "PBE0-D3(BJ)": 2.93}, {"member": "HBr", "note": "It's over 3 bonds. The potential found a path of this reaction's own at only 9 of 24 random bonds. M and X stay bonded at 1 of them.", "r²SCAN+rVV10": 3.55, "r²SCAN": 3.99, "rev-vdW-DF2": 3.41, "PBE0-D3(BJ)": 3.26}], "agreement": {"margin": 0.1, "all methods": {"on_each_member's_sign": {"agree": 8, "disagree": 0}, "on_each_pair's_order": {"agree": 22, "disagree": 0, "too_close_to_tell": 6}}, "r²SCAN against r²SCAN+rVV10": {"on_each_member's_sign": {"agree": 8, "disagree": 0}, "on_each_pair's_order": {"agree": 25, "disagree": 0, "too_close_to_tell": 3}, "mean_difference": 0.341, "mean_absolute_difference_as_percent_of_the_mean_size": 11.8, "mean_absolute_difference_in_changes_between_members_as_percent_of_their_mean_size": 19.3}, "rev-vdW-DF2 against r²SCAN+rVV10": {"on_each_member's_sign": {"agree": 8, "disagree": 0}, "on_each_pair's_order": {"agree": 22, "disagree": 0, "too_close_to_tell": 6}, "mean_difference": -0.035, "mean_absolute_difference_as_percent_of_the_mean_size": 2.4, "mean_absolute_difference_in_changes_between_members_as_percent_of_their_mean_size": 11.9}, "PBE0-D3(BJ) against r²SCAN+rVV10": {"on_each_member's_sign": {"agree": 8, "disagree": 0}, "on_each_pair's_order": {"agree": 22, "disagree": 0, "too_close_to_tell": 6}, "mean_difference": -0.103, "mean_absolute_difference_as_percent_of_the_mean_size": 5.6, "mean_absolute_difference_in_changes_between_members_as_percent_of_their_mean_size": 24.6}}}, {"quantity": "a typical barrier, in eV", "methods_and_checks": ["Plane-wave PAW DFT in VASP 6.6.1, at Γ, in periodic amorphous cells with no surface, which a learned potential quenched or annealed and DFT relaxed. The learned potential PET-MAD searched the bonds, and r²SCAN+rVV10 repeated a few. The other methods are single points at its structures. A molecule H–Y splits across a bond M–X, to give M–Y and X–H. It reacts, with no second one to help it, and energies have no zero-point term. A top is a path's highest saddle, and its barrier counts from the lowest minimum found before it, inside the film. A lowest value is among the few bonds that DFT repeated, and a typical one is a mean over about three near the potential's median. Energies over the free gas include the strain of making room in a cell of fixed volume, which a surface would spare, and which can outweigh the bonds' own energies in a dense film or for a large molecule. At a metal, Y usually ends among several cations, of which M is only one and needn't be the nearest, so a film's different bonds can give much the same products. In a silicate X may have no second Si, so that the reaction there cuts no bridge between two Si. These reactions missed our thin check against measurements: the lowest energies of reaction were about 1.1 eV (530%) too low, the measured ones lay between our lowest and typical ones, and one of three orders was wrong. In small molecules all four functionals put such tops about 0.2 eV (15%) under CCSD(T)'s, so their agreement doesn't bound the error. A typical value is also unsure by about 0.2 eV (11 to 27%), from the choice of bonds. In films with a metal, a harder search moved values by up to 0.4 eV (about half their size), and a large molecule's typical ones by far more."], "members": [{"member": "H₂", "note": "It's over 3 bonds. M and X stay bonded at 1 of them.", "r²SCAN+rVV10": 2.79, "r²SCAN": 2.79, "rev-vdW-DF2": 2.71, "PBE0-D3(BJ)": 2.73}, {"member": "NH₃", "note": "It's over 3 bonds. M and X stay bonded at 2 of them. A doubt at one of them: The path's stretches weren't all joined by saddles' own descents, so it may have a further hump.", "r²SCAN+rVV10": 2.96, "r²SCAN": 2.98, "rev-vdW-DF2": 2.81, "PBE0-D3(BJ)": 3.01}, {"member": "H₂O", "note": "It's over 3 bonds. M and X stay bonded at 3 of them.", "r²SCAN+rVV10": 2.41, "r²SCAN": 2.41, "rev-vdW-DF2": 2.28, "PBE0-D3(BJ)": 2.41}, {"member": "CH₃OH", "note": "It's over 3 bonds. M and X stay bonded at 3 of them. A doubt at one of them: The path's own end is only 0.18 eV under its top, so the way on to the products' lowest form may pass higher.", "r²SCAN+rVV10": 2.26, "r²SCAN": 2.27, "rev-vdW-DF2": 2.13, "PBE0-D3(BJ)": 2.29}, {"member": "HF", "note": "It's over 3 bonds. M and X stay bonded at 3 of them. A doubt at one of them: The path's stretches weren't all joined by saddles' own descents, so it may have a further hump.", "r²SCAN+rVV10": 1.72, "r²SCAN": 1.72, "rev-vdW-DF2": 1.59, "PBE0-D3(BJ)": 1.73}, {"member": "H₂S", "note": "It's over 3 bonds. M and X stay bonded at 2 of them. A doubt at one of them: The path's stretches weren't all joined by saddles' own descents, so it may have a further hump.", "r²SCAN+rVV10": 2.31, "r²SCAN": 2.31, "rev-vdW-DF2": 2.24, "PBE0-D3(BJ)": 2.29}, {"member": "HCl", "note": "It's over 2 bonds. The potential found a path of this reaction's own at only 10 of 24 random bonds. Of the 3 typical bonds studied, the molecule splits at another bond first at 1. M and X stay bonded at 1 of them.", "r²SCAN+rVV10": 2.12, "r²SCAN": 2.12, "rev-vdW-DF2": 1.96, "PBE0-D3(BJ)": 2.06}, {"member": "HBr", "note": "It's over 3 bonds. The potential found a path of this reaction's own at only 9 of 24 random bonds. M and X stay bonded at 1 of them.", "r²SCAN+rVV10": 1.41, "r²SCAN": 1.42, "rev-vdW-DF2": 1.3, "PBE0-D3(BJ)": 1.39}], "agreement": {"margin": 0.1, "all methods": {"on_each_member's_sign": {"agree": 8, "disagree": 0}, "on_each_pair's_order": {"agree": 25, "disagree": 0, "too_close_to_tell": 3}}, "r²SCAN against r²SCAN+rVV10": {"on_each_member's_sign": {"agree": 8, "disagree": 0}, "on_each_pair's_order": {"agree": 26, "disagree": 0, "too_close_to_tell": 2}, "mean_difference": 0.005, "mean_absolute_difference_as_percent_of_the_mean_size": 0.2, "mean_absolute_difference_in_changes_between_members_as_percent_of_their_mean_size": 1.3}, "rev-vdW-DF2 against r²SCAN+rVV10": {"on_each_member's_sign": {"agree": 8, "disagree": 0}, "on_each_pair's_order": {"agree": 25, "disagree": 0, "too_close_to_tell": 3}, "mean_difference": -0.12, "mean_absolute_difference_as_percent_of_the_mean_size": 5.3, "mean_absolute_difference_in_changes_between_members_as_percent_of_their_mean_size": 6.1}, "PBE0-D3(BJ) against r²SCAN+rVV10": {"on_each_member's_sign": {"agree": 8, "disagree": 0}, "on_each_pair's_order": {"agree": 26, "disagree": 0, "too_close_to_tell": 2}, "mean_difference": -0.00875, "mean_absolute_difference_as_percent_of_the_mean_size": 1.4, "mean_absolute_difference_in_changes_between_members_as_percent_of_their_mean_size": 7.8}}}, {"quantity": "a typical energy of reaction, in eV", "methods_and_checks": ["Plane-wave PAW DFT in VASP 6.6.1, at Γ, in periodic amorphous cells with no surface, which a learned potential quenched or annealed and DFT relaxed. The learned potential PET-MAD searched the bonds, and r²SCAN+rVV10 repeated a few. The other methods are single points at its structures. A molecule H–Y splits across a bond M–X, to give M–Y and X–H. It reacts, with no second one to help it, and energies have no zero-point term. A top is a path's highest saddle, and its barrier counts from the lowest minimum found before it, inside the film. A lowest value is among the few bonds that DFT repeated, and a typical one is a mean over about three near the potential's median. Energies over the free gas include the strain of making room in a cell of fixed volume, which a surface would spare, and which can outweigh the bonds' own energies in a dense film or for a large molecule. At a metal, Y usually ends among several cations, of which M is only one and needn't be the nearest, so a film's different bonds can give much the same products. In a silicate X may have no second Si, so that the reaction there cuts no bridge between two Si. These reactions missed our thin check against measurements: the lowest energies of reaction were about 1.1 eV (530%) too low, the measured ones lay between our lowest and typical ones, and one of three orders was wrong. In small molecules all four functionals put such tops about 0.2 eV (15%) under CCSD(T)'s, so their agreement doesn't bound the error. A typical value is also unsure by about 0.2 eV (11 to 27%), from the choice of bonds. In films with a metal, a harder search moved values by up to 0.4 eV (about half their size), and a large molecule's typical ones by far more."], "members": [{"member": "H₂", "note": "It's over 3 bonds. M and X stay bonded at 1 of them.", "r²SCAN+rVV10": 2.08, "r²SCAN": 2.21, "rev-vdW-DF2": 2.03, "PBE0-D3(BJ)": 1.91}, {"member": "NH₃", "note": "It's over 3 bonds. M and X stay bonded at 2 of them.", "r²SCAN+rVV10": 1.46, "r²SCAN": 1.79, "rev-vdW-DF2": 1.42, "PBE0-D3(BJ)": 1.35}, {"member": "H₂O", "note": "It's over 3 bonds. M and X stay bonded at 3 of them.", "r²SCAN+rVV10": 1.33, "r²SCAN": 1.6, "rev-vdW-DF2": 1.33, "PBE0-D3(BJ)": 1.35}, {"member": "CH₃OH", "note": "It's over 3 bonds. M and X stay bonded at 3 of them.", "r²SCAN+rVV10": 2.22, "r²SCAN": 2.74, "rev-vdW-DF2": 2.34, "PBE0-D3(BJ)": 2.1}, {"member": "HF", "note": "It's over 3 bonds. M and X stay bonded at 3 of them.", "r²SCAN+rVV10": 1.05, "r²SCAN": 1.27, "rev-vdW-DF2": 1.06, "PBE0-D3(BJ)": 1.21}, {"member": "H₂S", "note": "It's over 3 bonds. M and X stay bonded at 2 of them.", "r²SCAN+rVV10": 2.63, "r²SCAN": 3.07, "rev-vdW-DF2": 2.6, "PBE0-D3(BJ)": 2.29}, {"member": "HCl", "note": "It's over 3 bonds. The potential found a path of this reaction's own at only 10 of 24 random bonds. M and X stay bonded at 1 of them.", "r²SCAN+rVV10": 1.42, "r²SCAN": 1.79, "rev-vdW-DF2": 1.37, "PBE0-D3(BJ)": 1.28}, {"member": "HBr", "note": "It's over 3 bonds. The potential found a path of this reaction's own at only 9 of 24 random bonds. M and X stay bonded at 1 of them.", "r²SCAN+rVV10": 1.97, "r²SCAN": 2.41, "rev-vdW-DF2": 1.87, "PBE0-D3(BJ)": 1.69}], "agreement": {"margin": 0.1, "all methods": {"on_each_member's_sign": {"agree": 8, "disagree": 0}, "on_each_pair's_order": {"agree": 23, "disagree": 1, "too_close_to_tell": 4}}, "r²SCAN against r²SCAN+rVV10": {"on_each_member's_sign": {"agree": 8, "disagree": 0}, "on_each_pair's_order": {"agree": 25, "disagree": 1, "too_close_to_tell": 2}, "mean_difference": 0.34, "mean_absolute_difference_as_percent_of_the_mean_size": 19.2, "mean_absolute_difference_in_changes_between_members_as_percent_of_their_mean_size": 24.3}, "rev-vdW-DF2 against r²SCAN+rVV10": {"on_each_member's_sign": {"agree": 8, "disagree": 0}, "on_each_pair's_order": {"agree": 25, "disagree": 0, "too_close_to_tell": 3}, "mean_difference": -0.0175, "mean_absolute_difference_as_percent_of_the_mean_size": 2.8, "mean_absolute_difference_in_changes_between_members_as_percent_of_their_mean_size": 11.1}, "PBE0-D3(BJ) against r²SCAN+rVV10": {"on_each_member's_sign": {"agree": 8, "disagree": 0}, "on_each_pair's_order": {"agree": 24, "disagree": 0, "too_close_to_tell": 4}, "mean_difference": -0.122, "mean_absolute_difference_as_percent_of_the_mean_size": 9.5, "mean_absolute_difference_in_changes_between_members_as_percent_of_their_mean_size": 28.9}}}]}